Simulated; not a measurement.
{"formula": "BaGdCuSe2S", "space_group": "Cmcm", "property": "refractive index and optical absorption", "method": {"name": "r²SCAN+rVV10 by independent particles, moved to HSE06's gap, without excitons, local fields, phonons or spin–orbit coupling", "program": "dft", "known_error": "We have no test on magnets, and in our tests on 54 other crystals with direct gaps over 1.2 eV, it missed the refractive index measured below the gap by 3% on average."}, "notes": ["In a magnet one shift for all transitions is crude, and those within an ion's own shell, which colour many such crystals, are missing. r²SCAN+rVV10 misplaces the f levels of Gd, so the transitions from or to them are unreliable.", "The onsets share the error of HSE06's gap. In our tests on 80 compounds of Cu or Ag, HSE06 missed the measured gap by 0.35 eV on average, and was usually too narrow.", "The remaining notes are on the crystal's structure and ground state.", "The gap in r²SCAN+rVV10 is typically 20 to 30% too narrow, by our tests.", "r²SCAN+rVV10 can choose the wrong magnetic order, or give one to a crystal that really has none."], "structure": {"cell": {"a": 4.114, "b": 13.791, "c": 10.41}, "sites": [["Ba", "4c", 0, 0.2643, 0.25], ["Gd", "4a", 0, 0, 0], ["Cu", "4c", 0, 0.53, 0.25], ["Se", "8f", 0, 0.3616, 0.5627], ["S", "4c", 0, 0.9385, 0.25]], "relaxed_in": "r²SCAN+rVV10", "starting_structure": "a calculated one from the Open Quantum Materials Database"}, "values": {"refractive_index_at_long_wavelengths": 2.54, "electronic_permittivity": 6.48, "refractive_index_at_589_nm": 2.74, "refractive_index_at_589_nm_by_polarisation": {"along a": 2.77, "along b": 2.69, "along c": 2.75}, "birefringence_at_long_wavelengths": 0.068, "birefringence_at_589_nm": 0.076, "abbe_number": null, "onset_of_direct_absorption_at_1_per_μm_eV": 2.55, "onset_above_band_gap_eV": 0.74, "onset_of_direct_absorption_at_10_per_μm_eV": 3.37, "direct_absorption_at_589_nm_per_μm": 0, "efficiency_of_an_ideal_solar_cell_0.5_μm_thick_by_direct_absorption_percent": 7.8}, "ground_state": {"method": "r²SCAN+rVV10", "program": "dft", "energy_above_hull_meV_per_atom": 0, "magnetic_order": "antiferromagnetic"}, "notes_on_the_results": {"notes": ["Every transition is moved up by 0.71 eV, which makes the least direct gap 2.22 eV, as in HSE06. The band gap in HSE06 is 1.81 eV, and without phonons nothing is absorbed between the two.", "The transition across r²SCAN+rVV10's least direct gap is forbidden or nearly so: its Kane energy 2|p|²/m is under 0.01 eV. The first transition at that point whose mean Kane energy is 1 eV or more lies 1.27 eV higher.", "Direct absorption that is under 1 per μm, but can still matter in a thick piece, begins at the least direct gap of 2.22 eV.", "Some polarisation reaches 1 per μm at 2.51 eV, and at 2.91 eV all of them do, a spread of 0.40 eV. By axis, it is first reached at 2.65 eV along a, 2.51 eV along b and 2.91 eV along c.", "Up to 9 eV, the mean ε₂, smoothed by 0.1 eV, has peaks of 8.6 at 4.6 eV, 8.0 at 6.5 eV and 8.0 at 7.6 eV.", "The mean index rises by 0.2121 from 656 to 486 nm, for an Abbe number of 8.2, which doesn't count, since the crystal absorbs at or near those wavelengths.", "Sunlight (AM1.5G) offers 19.3 mA/cm² above the band gap of 1.81 eV, of which a film 500 nm thick on a mirror, with no reflection at its front, absorbs 5.7 by direct transitions. With only the radiative loss of a perfect absorber with that gap, a film's efficiency would be 7.8%. With so indirect a gap a real film also absorbs with a phonon's help, as silicon does, and could be far more efficient."]}, "run_times": {"this_property": ["HSE06 single point with band energies (24 atoms, 12 k-points, bands at 5 k-points, spin-polarised): 74 s on 32 vCPUs (Intel Xeon).", "r²SCAN+rVV10 single point with independent-particle optics (24 atoms, 72 k-points, 346 bands, k·p interpolation between the k-points, spin-polarised): 5.1 min on 16 vCPUs (Intel Xeon).", "r²SCAN+rVV10 single point with independent-particle optics (24 atoms, 72 k-points, 1 k-point for the optics, 110 empty bands, spin-polarised): 2.8 min on 16 vCPUs (Intel Xeon).", "Together these used 2.8 vCPU-hours."]}}